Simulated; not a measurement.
{"material": "amorphous Ca₀.₇Si₀.₃O₁.₃ on 4H-SiC", "family": "amorphous insulators on GaN and silicon carbide", "design": {"channel": "4H-SiC", "host": "Ca", "guest": "Si", "share": 0.3, "nitrogen": 0}, "what": "one cell of amorphous Ca₀.₇Si₀.₃O₁.₃", "formula": "Ca35O65Si15", "method": "Quenched from the melt with the learned potential PET-MAD, which also gave the vibrations, and relaxed with its cell in r²SCAN (our DFT code). The gap with vibrations is from one snapshot, so its difference from the gap at rest is noisy. A gap is at Γ. It passes over one filled level for every 20 anions, and up to as many empty ones that are spread over fewer than ten atoms. Our DFT code is version 0.2.0, and VASP is version 6.6.1, in our patched build r10. PET-MAD gives forces in two ways, as the gradient of its energy and by a quicker direct prediction, which needn't agree with it. This cell was quenched with the gradient, and the glasses in the method's own check against measurements with the direct forces. The optical permittivity is from r²SCAN in VASP.", "check_against_measurements": {"summary": "Barriers for holes were compared with 18 photoemission values from three groups, mostly of simple oxides on GaN. A change of insulator within one group's values was 0.63 eV off, against 1.03 eV for predicting no change, but among the metal oxides alone it was hardly better than predicting no change. Barriers for electrons failed the same check (1.6 eV off, no better than no change), and oxynitrides, the interface's own dipole and the other properties are unchecked.", "properties": {"barrier for holes": {"bar": "missed, with an error in a change of 0.63 eV, where 0.5 was allowed and predicting no change gives 1.03", "least_change_taken_as_resolved": "0.65 eV"}}, "failed": {"barrier for electrons": "an error in a change of 1.63 eV, against a bar of 0.50 and 1.60 for predicting no change"}}, "known_limit": "Against 12 measured cases on GaN and SiC, ten of this method's conduction edges were within about 0.8 eV, as often high as low. MgO's was about 3 eV too low, and that of an oxide of Al and Ti 1.5 eV too high. So a change in the barrier for electrons between insulators was no better than predicting none.", "caveats": ["By our own rule, a cell is partly crystallised if its cations' strongest Bragg peak is over half a perfect crystal's. Glassy ones have 0.15 to 0.4 of it, and some lie between.", "The hybrid's gaps of these glasses can miss those of real films by about 2 eV either way. Silica's is 9.9 eV against a measured 8.9 (Afanas'ev and Stesmans, 2000), and MgO's barriers on GaN are 2.3 eV for holes and 0.1 for electrons, against a measured 1.2 and 2.8 (Supardan and colleagues, 2019)."], "quench_ps": 14.7, "partly_crystallised": false, "density_g_cm3": 2.925, "optical_permittivity_zz": 2.877, "gap_ev": {"r2scan": 3.911, "hse06": 4.898, "dielectric_dependent_pbe0": 6.497, "dielectric_dependent_pbe0_with_vibrations": 6.068}, "cations": {"Ca": {"anions_around": 5.8, "median_bond_angstrom": 2.376}, "Si": {"anions_around": 4.0, "median_bond_angstrom": 1.634}}, "largest_force_left_ev_angstrom": 0.05, "structure_from_learned_potential": {"lattice_angstrom": [[11.795, 0.0, 0.0], [0.0, 11.795, 0.0], [0.0, 0.0, 11.795]], "sites_fractional": [["O", 0.0573, 0.3153, 0.4001], ["Ca", 0.7775, 0.81, 0.9075], ["Si", 0.0226, 0.3763, 0.5235], ["O", 0.1441, 0.642, 0.3373], ["Si", 0.553, 0.8116, 0.0209], ["O", 0.0697, 0.0837, 0.3896], ["Si", 0.6448, 0.9042, 0.3819], ["Ca", 0.42, 0.4571, 0.4851], ["O", 0.4963, 0.6925, 0.0578], ["O", 0.3517, 0.0415, 0.5229], ["O", 0.1008, 0.9685, 0.8336], ["O", 0.7535, 0.8192, 0.3905], ["O", 0.6641, 0.6777, 0.6209], ["O", 0.8076, 0.5275, 0.3641], ["O", 0.8914, 0.6109, 0.1444], ["Ca", 0.1789, 0.9336, 0.3253], ["Si", 0.2135, 0.0459, 0.8249], ["O", 0.5626, 0.1525, 0.1017], ["O", 0.0473, 0.4615, 0.1382], ["Si", 0.9867, 0.9053, 0.1325], ["Ca", 0.1073, 0.3682, 0.9812], ["Ca", 0.7638, 0.5074, 0.5754], ["Ca", 0.1915, 0.1326, 0.1042], ["Si", 0.6724, 0.502, 0.3353], ["Ca", 0.6119, 0.605, 0.7803], ["O", 0.679, 0.4169, 0.7524], ["Ca", 0.6641, 0.2827, 0.0009], ["Ca", 0.529, 0.1016, 0.5305], ["Ca", 0.9656, 0.6366, 0.393], ["Si", 0.3628, 0.4853, 0.7455], ["O", 0.3747, 0.8211, 0.6068], ["O", 0.2907, 0.0602, 0.938], ["O", 0.2585, 0.3078, 0.0854], ["O", 0.9113, 0.5801, 0.7006], ["O", 0.2804, 0.4363, 0.847], ["Ca", 0.0239, 0.9484, 0.6357], ["O", 0.1793, 0.1773, 0.7852], ["O", 0.2939, 0.0623, 0.2437], ["O", 0.9688, 0.1455, 0.7188], ["Ca", 0.1975, 0.4214, 0.253], ["O", 0.0177, 0.2167, 0.2172], ["Ca", 0.6422, 0.5456, 0.0607], ["O", 0.4814, 0.9225, 0.0641], ["O", 0.1154, 0.9498, 0.128], ["Ca", 0.8579, 0.4138, 0.1876], ["O", 0.1021, 0.6977, 0.7095], ["O", 0.783, 0.4185, 0.0219], ["O", 0.5329, 0.8488, 0.3264], ["Ca", 0.687, 0.2071, 0.3036], ["Ca", 0.2299, 0.6738, 0.5222], ["Ca", 0.9253, 0.0435, 0.8846], ["Ca", 0.3039, 0.1772, 0.3939], ["O", 0.9564, 0.8394, 0.2495], ["O", 0.0255, 0.3481, 0.8129], ["O", 0.1816, 0.8951, 0.5314], ["Ca", 0.7737, 0.7338, 0.2195], ["O", 0.6883, 0.0109, 0.3041], ["Ca", 0.1078, 0.5034, 0.7206], ["Ca", 0.4774, 0.0275, 0.2321], ["O", 0.608, 0.4813, 0.4536], ["O", 0.4241, 0.5966, 0.7984], ["Si", 0.5846, 0.3181, 0.7305], ["Si", 0.2028, 0.6754, 0.2183], ["O", 0.5588, 0.83, 0.8819], ["O", 0.6632, 0.3896, 0.2522], ["Ca", 0.4622, 0.3191, 0.203], ["Ca", 0.5465, 0.0462, 0.9142], ["O", 0.2896, 0.5162, 0.6348], ["O", 0.461, 0.3907, 0.702], ["O", 0.6274, 0.6064, 0.2556], ["O", 0.3391, 0.3552, 0.3488], ["O", 0.9091, 0.0266, 0.1542], ["Si", 0.2996, 0.9354, 0.5905], ["O", 0.614, 0.9343, 0.5136], ["Ca", 0.3842, 0.296, 0.9388], ["O", 0.0622, 0.5059, 0.5186], ["Ca", 0.3837, 0.7877, 0.7962], ["O", 0.8931, 0.3552, 0.5572], ["O", 0.104, 0.6857, 0.1183], ["Si", 0.0008, 0.1955, 0.356], ["O", 0.0015, 0.1763, 0.0079], ["O", 0.2691, 0.7556, 0.9353], ["O", 0.2913, 0.9807, 0.7269], ["Si", 0.9665, 0.7036, 0.6775], ["O", 0.9498, 0.7476, 0.547], ["Ca", 0.8821, 0.9772, 0.374], ["O", 0.8051, 0.2115, 0.1367], ["O", 0.6796, 0.8247, 0.0786], ["Ca", 0.7711, 0.8336, 0.5914], ["O", 0.3921, 0.6337, 0.4331], ["Ca", 0.851, 0.4942, 0.8683], ["O", 0.8678, 0.1827, 0.3843], ["O", 0.5049, 0.1734, 0.3599], ["O", 0.7378, 0.0261, 0.9196], ["O", 0.2903, 0.5768, 0.1771], ["O", 0.1039, 0.3046, 0.6153], ["Ca", 0.7141, 0.0186, 0.106], ["Ca", 0.8231, 0.1791, 0.5922], ["Ca", 0.4477, 0.6867, 0.2576], ["Ca", 0.3539, 0.5801, 0.9921], ["O", 0.5507, 0.2367, 0.8393], ["Ca", 0.0846, 0.7686, 0.8985], ["O", 0.7296, 0.6328, 0.9132], ["O", 0.022, 0.5722, 0.9476], ["Si", 0.0111, 0.5851, 0.085], ["O", 0.9402, 0.8609, 0.0116], ["O", 0.6249, 0.2365, 0.6264], ["Si", 0.9301, 0.1619, 0.1227], ["Si", 0.064, 0.2424, 0.7351], ["Ca", 0.2898, 0.889, 0.062], ["O", 0.2745, 0.7918, 0.2295], ["O", 0.8631, 0.9975, 0.5587], ["Ca", 0.5215, 0.7399, 0.5129], ["O", 0.9107, 0.8083, 0.7542], ["O", 0.4997, 0.4142, 0.031]]}, "structure_after_r2scan": {"lattice_angstrom": [[11.776, 0.038, 0.224], [0.038, 11.679, -0.06], [0.224, -0.06, 11.827]], "sites_fractional": [["O", 0.0577, 0.3177, 0.3991], ["Ca", 0.7826, 0.8105, 0.9106], ["Si", 0.0281, 0.3797, 0.525], ["O", 0.1383, 0.6413, 0.3325], ["Si", 0.553, 0.8111, 0.0211], ["O", 0.0649, 0.0847, 0.3925], ["Si", 0.6407, 0.9028, 0.3869], ["Ca", 0.4143, 0.4519, 0.4796], ["O", 0.4971, 0.69, 0.0562], ["O", 0.3507, 0.0352, 0.5146], ["O", 0.1039, 0.9678, 0.8324], ["O", 0.7503, 0.8165, 0.3936], ["O", 0.6646, 0.6785, 0.6263], ["O", 0.8056, 0.5286, 0.3657], ["O", 0.8913, 0.612, 0.1438], ["Ca", 0.1787, 0.9341, 0.3272], ["Si", 0.2168, 0.045, 0.8208], ["O", 0.5626, 0.1515, 0.1051], ["O", 0.0476, 0.4606, 0.132], ["Si", 0.9878, 0.9032, 0.1356], ["Ca", 0.1132, 0.3652, 0.9758], ["Ca", 0.7634, 0.5089, 0.5776], ["Ca", 0.1925, 0.1326, 0.1054], ["Si", 0.6703, 0.508, 0.3391], ["Ca", 0.6159, 0.611, 0.7896], ["O", 0.6772, 0.4177, 0.7541], ["Ca", 0.6683, 0.2779, 0.9979], ["Ca", 0.5235, 0.1044, 0.5343], ["Ca", 0.958, 0.6494, 0.3866], ["Si", 0.3645, 0.4828, 0.7456], ["O", 0.3756, 0.8125, 0.5999], ["O", 0.2923, 0.0603, 0.9323], ["O", 0.2609, 0.307, 0.0833], ["O", 0.9083, 0.5839, 0.7024], ["O", 0.2798, 0.4382, 0.8501], ["Ca", 0.0215, 0.9508, 0.6319], ["O", 0.1821, 0.1769, 0.7806], ["O", 0.2925, 0.0654, 0.2449], ["O", 0.9723, 0.1442, 0.7169], ["Ca", 0.1929, 0.4225, 0.2516], ["O", 0.0175, 0.2167, 0.2188], ["Ca", 0.6421, 0.5423, 0.0646], ["O", 0.4781, 0.9222, 0.0656], ["O", 0.116, 0.9491, 0.1299], ["Ca", 0.8571, 0.4143, 0.187], ["O", 0.0999, 0.7004, 0.7059], ["O", 0.7844, 0.4156, 0.0224], ["O", 0.5314, 0.8464, 0.3304], ["Ca", 0.683, 0.2103, 0.3095], ["Ca", 0.2229, 0.6695, 0.5187], ["Ca", 0.9291, 0.0445, 0.8848], ["Ca", 0.2963, 0.1785, 0.3982], ["O", 0.9551, 0.8367, 0.2524], ["O", 0.0271, 0.3481, 0.8114], ["O", 0.1824, 0.8903, 0.53], ["Ca", 0.7705, 0.7388, 0.2161], ["O", 0.6856, 0.0103, 0.3087], ["Ca", 0.1092, 0.5067, 0.7235], ["Ca", 0.4757, 0.0251, 0.2379], ["O", 0.6023, 0.4973, 0.4595], ["O", 0.4278, 0.5945, 0.7951], ["Si", 0.5866, 0.3162, 0.7309], ["Si", 0.2008, 0.675, 0.2142], ["O", 0.5633, 0.8285, 0.8821], ["O", 0.6602, 0.393, 0.2585], ["Ca", 0.4569, 0.3136, 0.1981], ["Ca", 0.5498, 0.045, 0.9186], ["O", 0.293, 0.5127, 0.6367], ["O", 0.4593, 0.3806, 0.7062], ["O", 0.6275, 0.6116, 0.2584], ["O", 0.3317, 0.3543, 0.3449], ["O", 0.9093, 0.0256, 0.1592], ["Si", 0.3013, 0.9284, 0.5851], ["O", 0.6084, 0.9345, 0.5184], ["Ca", 0.3881, 0.2962, 0.9351], ["O", 0.0704, 0.5091, 0.5216], ["Ca", 0.3903, 0.789, 0.7891], ["O", 0.8984, 0.3596, 0.5636], ["O", 0.1058, 0.6857, 0.1142], ["Si", 0.9981, 0.198, 0.3577], ["O", 0.0056, 0.1742, 0.0099], ["O", 0.2726, 0.7558, 0.9292], ["O", 0.2962, 0.9778, 0.7214], ["Si", 0.9645, 0.7073, 0.6769], ["O", 0.9486, 0.7509, 0.5476], ["Ca", 0.8773, 0.9789, 0.3757], ["O", 0.806, 0.2121, 0.1409], ["O", 0.6767, 0.8279, 0.079], ["Ca", 0.7657, 0.8374, 0.5943], ["O", 0.3858, 0.627, 0.4261], ["Ca", 0.8544, 0.4919, 0.8685], ["O", 0.864, 0.1876, 0.3875], ["O", 0.5004, 0.1771, 0.365], ["O", 0.7411, 0.0311, 0.9244], ["O", 0.2902, 0.5752, 0.1728], ["O", 0.1092, 0.3024, 0.6108], ["Ca", 0.7153, 0.0215, 0.1099], ["Ca", 0.8245, 0.1823, 0.595], ["Ca", 0.4441, 0.6873, 0.2556], ["Ca", 0.3533, 0.5818, 0.9884], ["O", 0.5566, 0.2312, 0.8384], ["Ca", 0.0884, 0.7701, 0.8943], ["O", 0.7336, 0.6327, 0.9199], ["O", 0.0243, 0.5739, 0.9436], ["Si", 0.0122, 0.5856, 0.0813], ["O", 0.9423, 0.8583, 0.0158], ["O", 0.6294, 0.2376, 0.6231], ["Si", 0.9318, 0.1611, 0.1257], ["Si", 0.0675, 0.2414, 0.7314], ["Ca", 0.2893, 0.8885, 0.0581], ["O", 0.2728, 0.7919, 0.2259], ["O", 0.8604, 0.9994, 0.5593], ["Ca", 0.5258, 0.719, 0.5073], ["O", 0.9094, 0.8155, 0.7544], ["O", 0.5033, 0.4106, 0.0293]]}, "run_times": ["r²SCAN and HSE06 on the channel's crystal in our DFT code (8 atoms): 8 s on 16 vCPUs (Intel Xeon).", "melt and quench of the insulator on the channel with PET-MAD, 10 runs (286 atoms): 1,380 to 2,929 s each on 16 vCPUs (AMD EPYC).", "r²SCAN relaxation of the stack in our DFT code, 10 runs (382 atoms): 188 to 644 s each on 16 vCPUs (AMD EPYC, Intel Xeon).", "melt, quench and vibrations of the glass with PET-MAD, on its energy's gradient, 6 runs (115 atoms): 4,352 to 6,070 s each on 4 vCPUs (AMD EPYC).", "r²SCAN relaxation of the glass in our DFT code, 6 runs (115 atoms): 104 to 885 s each on 16 vCPUs (AMD EPYC, Intel Xeon).", "levels of the glass in our DFT code, once with HSE06 and twice with dielectric-dependent PBE0, 6 runs (115 atoms): 193 to 770 s each on 16 vCPUs (AMD EPYC, Intel Xeon)."]}